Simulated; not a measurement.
{"property": "XPS core-level shifts at a defect", "host": "α-quartz SiO₂", "formula": "SiO2", "space_group": "P3_221", "defect": "Sn on a site of Si next to an interstitial Na", "symbol": "Sn_Si–Na_i(+1)", "charge": 1, "series": ["Core-level shifts of Na in α-quartz SiO₂", "Core-level shifts of Sn in α-quartz SiO₂", "Core-level shifts of the host's atoms around a guest on a site of Si next to an interstitial Na in α-quartz SiO₂"], "method": "Every value is calculated by DFT, and not measured, in the plane-wave PAW program VASP 6.6.1. The cell has 144 sites, on a lattice from r²SCAN in our DFT code, with one mean-value k-point, a cutoff of 410 eV, a finer grid for the density than usual and the PAW files Na_pv, O, Si_GW and Sn_d. The start is the lowest state of this charge in an earlier search of many sites, shapes and spins, in r²SCAN and HSE06. Its relaxation is in the meta-GGA r²SCAN, as a closed shell. That state's bonds, charges and core levels are used to choose at most three atoms, within 5.5 Å of the defect. On that structure, r²SCAN, the screened hybrid HSE06 and the GGA PBEsol give each one's binding energy as the difference of two total energies (ΔSCF), without and with a whole core hole. Its electron leaves the cell, the valence electrons relax, and the atoms and the other core electrons are held. The hole has no spin, and there is no spin–orbit coupling. Such an energy holds a constant of the PAW file, so only its shift is given, from a reference in the same supercell. Our own code aligns each cell with the perfect one by its far atoms' core levels, and takes out the potential of a charged defect's images, as Kumagai and Oba's point charges (Phys. Rev. B 89, 195205) in the crystal's calculated static permittivity. Bader charges are from critic2, with the smooth valence density summed in the whole density's basins, so they can differ from all-electron ones. The warm-ups start from neutral atoms' density, which in a charged cell draws a harmless warning from VASP's mixer (BRMIX).", "definitions": "A positive shift is to a higher binding energy. It's that between two peaks of one sample, with one Fermi level, in the limit of few defects. A defect that moves the Fermi level also moves all the peaks together, which isn't counted. A charged defect's own potential is counted, with no screening by free carriers or by a nearby defect of the other sign. The initial-state part is from the Kohn–Sham core level in the ground state, and the screening part is the rest, which is negative where the electrons screen the hole better than at the reference. The final state is the one that an SCF with a closed shell reached, and there are no satellites, widths or intensities. Few atoms lie beside a dilute defect, so a shift doesn't show that its peak could be seen. A small v is a vacancy.", "lab_check": "This method missed its lab check, whose mark was a mean miss of 25%. On 36 shifts of a host's atom with one or two known bonds changed, r²SCAN's mean miss was 0.63 eV, or 56% of the measured shifts' mean size (59% in HSE06 and 52% in PBEsol). Of the 34 that were measured at 0.3 eV or more, it gave 33 the right sign and 1 almost no shift, but it gave the smaller shift of Si–H in silicon the wrong sign. All are lines of O, C, Si, Ge or As, so no metal's line was checked, and none was measured at a lone defect in a bulk crystal. They are of the same bond at a surface, at an interface or in a film, where its strain, screening and charge differ. Our shift was too large in 13 of the 14 where our defect was charged (mostly O–H), and too small in 15 of the 22 where it was neutral. On 6 shifts between two forms of a guest, mostly in heavily doped or implanted samples, r²SCAN's mean miss was 2.55 eV (89%), with every sign right. Most of that miss is from two shifts in SiO₂ between forms of opposite charge, which it made about 2.5 times too large.", "known_error": "In our tests in r²SCAN, a cell about twice as large moved 35 shifts at 16 charged defects by a mean 0.02 eV (1.5% of their mean size) and at most 0.08, and 12 shifts at 6 neutral ones by a mean 0.04 eV (6%) and at most 0.15, at a deep defect in silicon. A cutoff of 600 eV with harder PAW files for the light elements moved 20 shifts by a mean 0.01 eV (0.7%). Like atoms' core levels in the perfect cells differ by up to 0.04 eV, and mostly by under 0.01, so a shift of under 0.1 eV means little. Searching 61 defects again, with three times the random moves, found a lower state at 7 of their 183 stable charges (4%).", "lines": [{"line": "Na 1s", "atom": "Na1", "which": "the defect's own Na", "neighbours_in_r²SCAN": "6 O at 2.19 to 2.47 Å and 1 Si at 2.79 Å", "Bader_charge_in_r²SCAN_e": 0.87, "against": "the line of Na_i(+1) in the same crystal", "shift_eV": {"r²SCAN": -0.12, "HSE06": -0.12, "PBEsol": -0.13}, "agreement_between_methods": "The three methods agree on the sign. They span 0.01 eV, or 8% of their mean size.", "parts_in_r²SCAN_eV": {"initial_state": -0.08, "screening": -0.04}, "alignment_and_images_included_in_r²SCAN_eV": 0.06, "reference_sites_in_r²SCAN": [{"neighbours": "6 O at 2.17 to 2.47 Å and 2 Si at 2.80 to 2.81 Å", "Bader_charge_e": 0.87}]}, {"line": "Sn 3d", "atom": "Sn2", "which": "the defect's own Sn", "neighbours_in_r²SCAN": "4 O at 1.91 to 1.94 Å", "Bader_charge_in_r²SCAN_e": 2.54, "against": "the line of Sn_Si(0) in the same crystal", "shift_eV": {"r²SCAN": 0.94, "HSE06": 0.95, "PBEsol": 0.92}, "agreement_between_methods": "The three methods agree on the sign. They span 0.03 eV, or 3% of their mean size.", "parts_in_r²SCAN_eV": {"initial_state": 0.96, "screening": -0.02}, "alignment_and_images_included_in_r²SCAN_eV": 0.76, "reference_sites_in_r²SCAN": [{"neighbours": "4 O at 1.91 to 1.92 Å", "Bader_charge_e": 2.55}]}, {"line": "O 1s", "atom": "O6", "which": "the O whose bonds the defect changes most, or one of several such, which is on or near a site of its own, 1.9 Å from the nearest part of the defect", "neighbours_in_r²SCAN": "1 Si at 1.63 Å, 1 Sn at 1.94 Å and 1 Na at 2.36 Å", "Bader_charge_in_r²SCAN_e": -1.47, "against": "the line of O in the perfect crystal", "shift_eV": {"r²SCAN": 0.61, "HSE06": 0.64, "PBEsol": 0.6}, "agreement_between_methods": "The three methods agree on the sign. They span 0.04 eV, or 6% of their mean size.", "parts_in_r²SCAN_eV": {"initial_state": 1.22, "screening": -0.61}, "alignment_and_images_included_in_r²SCAN_eV": 0.85, "reference_sites_in_r²SCAN": [{"neighbours": "2 Si at 1.61 to 1.62 Å", "Bader_charge_e": -1.63}]}], "structure_in_r²SCAN": {"shape": "One Na lies between the sites, with 6 O at 2.19 to 2.47 Å and 1 Si at 2.79 Å. One Sn lies on a 4-fold site of Si, with 4 O at 1.91 to 1.94 Å. Those two atoms are 3.47 Å apart.", "largest_force_eV_per_Å": 0.03, "triplet_above_the_closed_shell_at_this_structure_and_k_point_eV": 5.26, "nearest_and_most_shifted_atoms": {"columns": "atom, x, y and z (Å from the defect's middle), Bader charge (e), and initial-state shift (eV; Na 1s, O 1s, Si 2p and Sn 3d) from its own site in the perfect crystal, or for one of the defect's own atoms from its reference", "rows": ["Na1 0.512 0.917 -1.380 +0.87 -0.08", "Sn2 -0.512 -0.916 1.380 +2.54 +0.96", "O3 -1.579 -1.612 2.802 -1.42 +0.94", "O4 1.285 -0.559 1.954 -1.43 +0.82", "O5 -0.472 -2.154 -0.094 -1.45 +0.75", "O6 -1.017 0.688 0.409 -1.47 +1.22", "O7 2.302 -0.315 -1.074 -1.64 +1.32", "O8 -1.474 1.834 -1.808 -1.64 +1.17", "O9 0.731 2.735 -2.813 -1.64 +1.15", "O10 2.079 1.973 0.138 -1.64 +1.17", "O11 0.906 -0.688 -3.210 -1.64 +1.25", "Si12 -0.764 3.194 -2.350 +3.25 +0.88", "Si13 3.178 0.882 -0.381 +3.25 +1.04", "Si14 -2.255 1.147 -0.548 +3.25 +0.92", "Si15 2.053 -1.405 -2.277 +3.25 +1.08", "Si16 2.075 -1.270 3.181 +3.25 +0.53"]}, "references": {"Na_i(+1)": "One Na lies between the sites, with 6 O at 2.17 to 2.47 Å and 2 Si at 2.80 to 2.81 Å.", "Sn_Si(0)": "One Sn lies on a 4-fold site of Si, with 4 O at 1.91 to 1.92 Å."}, "primitive_cell_Å": ["4.9192 0.0000 0.0000", "-2.4596 4.2602 0.0000", "0.0000 0.0000 5.4160"], "supercell_matrix": [[-2, 1, 0], [-2, -3, 0], [2, 1, 2]], "nearest_image_Å": 13}, "run_times": ["r²SCAN relaxation in VASP, with core levels and a triplet's single point, 3 runs (144 to 145 atoms): 633 to 1,118 s each on 16 vCPUs (AMD EPYC).", "r²SCAN relaxation of the perfect cell in VASP, with core levels (144 atoms): 308 s on 16 vCPUs (AMD EPYC).", "r²SCAN single point in VASP, and its Bader charges in critic2, 4 runs (144 to 145 atoms): 363 to 456 s each on 16 vCPUs (AMD EPYC, Intel Xeon).", "r²SCAN single points without a core hole and with each, in VASP, from a semilocal warm-up, 4 runs (144 to 145 atoms): 286 to 657 s each on 16 vCPUs (AMD EPYC).", "HSE06 single point without a core hole, in VASP, from a semilocal warm-up, 4 runs (144 to 145 atoms): 592 to 686 s each on 16 vCPUs (AMD EPYC, Intel Xeon).", "HSE06 single point with a core hole, in VASP, from a semilocal warm-up, 6 runs (144 to 145 atoms): 591 to 972 s each on 16 vCPUs (AMD EPYC).", "PBEsol single points without a core hole and with each, in VASP, from a semilocal warm-up, 4 runs (144 to 145 atoms): 176 to 437 s each on 16 vCPUs (AMD EPYC, Intel Xeon).", "PBEsol single point without a core hole, in VASP, from a semilocal warm-up (144 atoms): 79 s on 16 vCPUs (Intel Xeon)."]}